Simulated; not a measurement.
{"material": "amorphous La₃₁Al₃₀Zr₃₀Nb₉ oxide", "family": "amorphous high-κ oxides", "design": {"base": "Al", "second": "La", "second_percent": 31, "third": "Zr", "third_percent": 30, "fourth": "Nb", "fourth_percent": 9, "nitrogen": 0}, "nominal_atomic_percent": {"Al": 10.95, "La": 11.31, "Nb": 3.28, "O": 63.5, "Zr": 10.95}, "method": "One cell of this glass, which learned potentials quenched from the melt and DFT then relaxed. One cell's values scatter about the glass's. Springs kept the hot anions from pairing. So fast a quench leaves more disorder than a real glass has, and the composition may really crystallise or unmix. VASP then calculated the cells in r²SCAN+rVV10 at one k-point, without spin. A cell counts as relaxed if no force is over 0.15 eV/Å. A learned potential proposes how the ions follow a strain or a field, and directions in which it slides are pinned. That can leave one cell's modulus a fifth too high. The moduli are Voigt's averages, an upper bound. Neighbours are counted within 1.32 times the cation's usual distance to its three nearest anions, and their means are over the cations. The mean bond length averages each kind of bond's median. The formation energy is from the elements' crystals and molecules, whose runs had their own cutoff and k-meshes, with no correction. The electrons' responses are plain r²SCAN's. The spectrum is of independent electrons on a finer mesh, with the empty bands raised by HSE06's shift. Tauc's line is fitted where α is 30,000 to 200,000 per cm, and no gap is given where it ends well below the cells' lowest transitions. The index is at 633 nm, from ε∞ in a finite field, with that spectrum's dispersion.", "check_against_measurements": {"summary": "Against measurements on dense films and bulk glasses of oxides and oxynitrides, this method's mean error, and its root-mean-square error in a change, were: density 1% low and 5% (45 cases); Young's modulus 18% low and 21% (29 cases); index 1% high and 3% (34 cases); dielectric constant κ 3% low and 37% (76 cases); Tauc gap 13% low and 23% (31 cases, and 1 with no value). Over amorphous materials of all sorts, they were 1% high and 2% for 50 bond lengths, and 1% high and 13% for 53 coordination numbers. No formation energy or thermal conductivity was compared.", "properties": {"density": {"bar": "met", "least_change_taken_as_resolved": "12%"}, "Young's modulus": {"bar": "missed, with an error in a change of 21% (23% among films), against a bar of 11% and 64% for predicting no change", "least_change_taken_as_resolved": "26%"}, "refractive index": {"bar": "missed, with an error in a change of 4.1% among films, against a bar of 3.5% and 19% for predicting no change", "least_change_taken_as_resolved": "7%"}, "dielectric constant κ": {"bar": "missed, with an error in a change of 37% (45% among films), against a bar of 15% and 90% for predicting no change", "least_change_taken_as_resolved": "57%"}, "Tauc gap": {"bar": "missed, with an error in a change of 23%, against a bar of 9% and 39% for predicting no change", "least_change_taken_as_resolved": "26%"}, "mean bond length": {"bar": "missed, with an error in a change of 2.7% among films, against a bar of 2% and 22% for predicting no change", "least_change_taken_as_resolved": "4%"}, "mean coordination number": {"bar": "missed, with an error in a change of 13% (15% among films), against a bar of 10% and 69% for predicting no change", "least_change_taken_as_resolved": "17%"}}}, "known_limit": "In the comparison with measurements, five of nine films with much La or Zr had a calculated κ of 1.6 to 1.8 times the measured one, though two of LaLuO₃ had a third too little. So a rise in κ that comes from adding either may not be real.", "atoms_in_the_cell": {"Al": 12, "La": 11, "Nb": 3, "O": 64, "Zr": 11}, "density_g_per_cm3": 5.222, "youngs_modulus_gpa": 110.976, "mean_coordination": 6.216, "mean_bond_length_angstrom": 2.208, "formation_energy_ev_per_atom": -3.508, "static_dielectric_constant": 20.105, "refractive_index": 2.028, "tauc_gap_ev": 4.797, "bulk_modulus_gpa": 104.437, "shear_modulus_gpa": 41.945, "electronic_dielectric_constant": 3.991, "hse06_gap_between_levels_at_gamma_ev": 4.722, "failures": [], "structure_from_the_learned_potential": {"cubic_cell_side_angstrom": 11.001, "positions_angstrom": {"Al": [[10.382, 2.393, 4.522], [3.662, 5.915, 7.165], [8.979, 3.883, 1.915], [8.487, 2.187, 6.992], [9.156, 4.85, 6.649], [3.04, 6.006, 4.217], [3.317, 1.866, 0.773], [4.215, 3.25, 9.337], [10.169, 1.549, 9.227], [6.834, 10.453, 9.046], [3.183, 9.52, 6.271], [7.077, 2.121, 9.971]], "La": [[5.063, 1.343, 6.58], [5.687, 5.193, 0.702], [10.201, 4.699, 9.983], [2.332, 0.759, 3.994], [1.55, 3.958, 2.064], [6.491, 5.91, 4.569], [1.424, 8.537, 3.232], [10.104, 9.133, 10.118], [0.902, 7.382, 7.377], [4.862, 8.079, 8.799], [1.334, 3.378, 6.845]], "Nb": [[4.777, 3.181, 3.833], [10.612, 5.894, 4.127], [8.707, 6.915, 1.595]], "O": [[9.185, 6.953, 10.835], [5.577, 3.892, 5.408], [4.361, 10.25, 5.166], [1.577, 1.883, 0.772], [4.281, 4.335, 7.946], [2.832, 6.314, 8.711], [1.863, 8.353, 0.998], [9.925, 5.394, 2.298], [9.703, 3.135, 6.066], [6.819, 8.191, 4.957], [5.683, 9.777, 10.241], [6.184, 3.9, 2.796], [9.933, 7.71, 3.025], [6.25, 6.226, 9.591], [4.211, 7.35, 4.007], [6.547, 1.358, 0.465], [2.614, 5.46, 5.85], [5.564, 1.429, 3.978], [10.759, 0.402, 10.446], [7.94, 3.816, 7.569], [6.862, 9.291, 7.736], [0.334, 4.179, 4.48], [8.025, 4.792, 0.765], [0.65, 1.437, 5.717], [3.694, 4.73, 3.227], [3.789, 3.412, 0.027], [8.016, 6.328, 7.119], [5.354, 6.378, 6.885], [8.77, 0.566, 1.942], [8.166, 10.401, 10.156], [9.511, 0.884, 7.676], [3.233, 7.896, 6.821], [0.311, 2.83, 8.852], [2.874, 9.1, 9.758], [7.325, 1.54, 5.868], [0.938, 10.589, 8.079], [6.6, 1.11, 8.548], [0.496, 2.018, 3.143], [9.494, 0.704, 4.572], [3.341, 2.379, 5.272], [8.538, 8.931, 1.427], [3.343, 9.819, 2.727], [1.549, 6.206, 3.242], [8.933, 5.537, 4.95], [3.514, 0.28, 0.064], [5.604, 9.289, 1.761], [4.157, 7.228, 0.178], [1.224, 5.209, 0.167], [9.835, 8.868, 7.7], [3.518, 2.214, 2.484], [0.452, 7.324, 9.59], [10.237, 3.122, 0.976], [3.822, 10.452, 7.643], [0.222, 7.233, 5.201], [8.772, 2.482, 9.766], [8.856, 2.989, 3.418], [6.973, 6.713, 2.276], [0.092, 10.371, 2.541], [1.57, 9.818, 5.53], [3.406, 1.883, 8.602], [9.44, 9.335, 5.278], [5.999, 3.505, 9.631], [7.176, 10.393, 3.411], [10.666, 5.259, 7.5]], "Zr": [[10.699, 10.697, 6.399], [10.768, 1.168, 1.356], [3.79, 9.309, 0.736], [8.164, 8.307, 6.597], [2.133, 6.871, 10.58], [7.601, 1.4, 3.855], [6.355, 5.043, 8.078], [7.091, 10.503, 0.942], [2.584, 0.016, 9.116], [9.244, 9.827, 3.267], [5.316, 9.132, 3.779]]}}, "structure_relaxed_by_dft": {"cubic_cell_side_angstrom": 10.976, "positions_angstrom": {"Al": [[10.371, 2.392, 4.495], [3.616, 5.945, 7.11], [8.994, 3.87, 1.904], [8.482, 2.205, 6.949], [9.134, 4.846, 6.611], [3.132, 6.001, 4.128], [3.365, 1.849, 0.79], [4.157, 3.257, 9.303], [10.134, 1.551, 9.215], [6.805, 10.413, 9.04], [3.132, 9.499, 6.288], [7.038, 2.112, 9.949]], "La": [[5.064, 1.27, 6.595], [5.657, 5.179, 0.695], [10.158, 4.697, 9.924], [2.358, 0.763, 3.977], [1.56, 3.928, 1.997], [6.44, 5.961, 4.607], [1.401, 8.508, 3.232], [10.062, 9.114, 10.12], [0.847, 7.414, 7.373], [4.831, 8.045, 8.792], [1.371, 3.398, 6.821]], "Nb": [[4.788, 3.139, 3.917], [10.618, 5.854, 4.089], [8.665, 6.9, 1.608]], "O": [[9.108, 6.945, 10.817], [5.598, 3.923, 5.471], [4.307, 10.232, 5.21], [1.621, 1.809, 0.788], [4.209, 4.349, 7.921], [2.764, 6.296, 8.666], [1.855, 8.322, 1.012], [9.936, 5.396, 2.254], [9.704, 3.145, 6.046], [6.823, 8.239, 4.928], [5.669, 9.718, 10.23], [6.397, 3.378, 2.912], [9.909, 7.69, 3.025], [6.217, 6.172, 9.56], [4.225, 7.412, 4.027], [6.454, 1.35, 0.453], [2.686, 5.409, 5.738], [5.44, 1.325, 4.101], [10.783, 0.405, 10.404], [7.958, 3.818, 7.587], [6.796, 9.275, 7.714], [0.381, 4.152, 4.452], [7.985, 4.772, 0.798], [0.662, 1.45, 5.692], [4.065, 4.851, 3.159], [3.778, 3.417, 0.039], [7.943, 6.298, 7.02], [5.317, 6.396, 6.882], [8.733, 0.601, 1.914], [8.14, 10.4, 10.146], [9.481, 0.899, 7.659], [3.179, 7.864, 6.795], [0.295, 2.833, 8.817], [2.826, 9.074, 9.76], [7.311, 1.604, 5.817], [0.912, 10.514, 8.045], [6.578, 1.091, 8.531], [0.534, 1.999, 3.124], [9.461, 0.725, 4.543], [3.35, 2.419, 5.281], [8.475, 8.905, 1.457], [3.329, 9.843, 2.729], [1.641, 6.14, 3.162], [8.945, 5.511, 4.902], [3.557, 0.268, 0.067], [5.575, 9.244, 1.758], [4.139, 7.176, 0.17], [1.221, 5.161, 0.113], [9.762, 8.813, 7.726], [3.528, 2.287, 2.496], [0.402, 7.298, 9.597], [10.273, 3.132, 0.964], [3.768, 10.417, 7.671], [0.317, 7.185, 5.146], [8.74, 2.462, 9.795], [8.949, 3.002, 3.412], [6.933, 6.634, 2.314], [0.059, 10.334, 2.523], [1.543, 9.802, 5.506], [3.335, 1.889, 8.582], [9.427, 9.326, 5.286], [5.947, 3.473, 9.563], [7.119, 10.448, 3.357], [10.634, 5.29, 7.463]], "Zr": [[10.673, 10.707, 6.357], [10.746, 1.156, 1.361], [3.768, 9.277, 0.743], [8.126, 8.304, 6.594], [2.107, 6.85, 10.549], [7.497, 1.528, 3.78], [6.305, 4.998, 8.021], [7.048, 10.485, 0.954], [2.52, 0.032, 9.133], [9.182, 9.856, 3.292], [5.298, 9.192, 3.782]]}}, "run_times": ["melt and quench on the learned potential PET-MAD-S 1.6 (with VASP's single points, to correct its pressure), 6 runs (101 to 102 atoms): 6,535 to 9,087 s each on 4 vCPUs (AMD EPYC).", "r²SCAN+rVV10 relaxation in VASP, 6 runs (101 to 102 atoms): 554 to 1,739 s each on 16 vCPUs (AMD EPYC, Intel Xeon).", "r²SCAN response to a field in VASP, 4 runs (101 to 102 atoms): 1,739 to 3,474 s each on 16 vCPUs (AMD EPYC, Intel Xeon).", "r²SCAN+rVV10 force constants in VASP, 4 runs (101 to 102 atoms): 651 to 920 s each on 16 vCPUs (AMD EPYC, Intel Xeon).", "r²SCAN+rVV10 elastic constants in VASP, 6 runs (101 to 102 atoms): 1,141 to 1,805 s each on 16 vCPUs (AMD EPYC, Intel Xeon).", "HSE06 levels in VASP, 4 runs (101 to 102 atoms): 187 to 568 s each on 16 vCPUs (AMD EPYC, Intel Xeon).", "r²SCAN optical spectrum in VASP, 4 runs (101 to 102 atoms): 1,106 to 2,032 s each on 16 vCPUs (AMD EPYC)."]}